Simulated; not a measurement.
{"formula": "SrMnN2", "space_group": "P2_1/c", "property": "magnetic ordering temperature, exchange couplings and magnons", "method": {"name": "r²SCAN linear response, with a classical Monte Carlo", "program": "The DFT code and UppASD 6.0.2"}, "notes": ["The spins are turned slightly, with all the electrons free to relax, and the energy is mapped on E = −Σ J e·e over pairs of unit vectors, so a positive J favours parallel spins.", "The Curie–Weiss temperature is much rougher than an ordering temperature, and can have the wrong sign where couplings compete.", "A coupling's neighbours are the number of such pairs that an atom of its first site has, on average.", "With the same couplings, quantum spins S would have mean-field and Curie–Weiss temperatures (S + 1)/S times as large as these classical ones.", "The remaining notes are on the crystal's structure and ground state.", "r²SCAN can choose the wrong magnetic order, or give one to a crystal that really has none."], "caution": "Some of these results are doubtful; see the notes after them.", "structure": {"cell": {"a": 6.028, "b": 7.492, "c": 5.522, "beta": 112.24}, "sites": [["Sr", "4e", 0.1597, 0.081, 0.3262], ["Mn", "4e", 0.3835, 0.6407, 0.4317], ["N", "4e", 0.2875, 0.0915, 0.9218], ["N", "4e", 0.2475, 0.712, 0.0885]], "relaxed_in": "r²SCAN", "starting_structure": "a calculated one from the Materials Project"}, "values": {"neel_temperature_K": null, "mean_field_temperature_K": 934, "curie_weiss_temperature_K": 68, "model_keeps_the_order": true, "magnon_bandwidth_meV": 319, "fastest_magnon_speed_km_per_s": 38, "mean_spins_with_what_they_induce_μB": {"Mn": 2.31}, "chief_couplings": [{"pair": "Mn–Mn", "distance_Å": 2.49, "neighbours": 1, "spins": "opposed", "J_meV": -149.5}, {"pair": "Mn–Mn", "distance_Å": 3.21, "neighbours": 2, "spins": "parallel", "J_meV": 76.1}, {"pair": "Mn–Mn", "distance_Å": 4.71, "neighbours": 2, "spins": "opposed", "J_meV": 14.4}, {"pair": "Mn–Mn", "distance_Å": 4.96, "neighbours": 2, "spins": "opposed", "J_meV": 11.8}, {"pair": "Mn–Mn", "distance_Å": 5.52, "neighbours": 2, "spins": "parallel", "J_meV": -11.3}, {"pair": "Mn–Mn", "distance_Å": 5.54, "neighbours": 1, "spins": "opposed", "J_meV": -7.8}, {"pair": "Mn–Mn", "distance_Å": 5.84, "neighbours": 1, "spins": "opposed", "J_meV": -6.3}, {"pair": "Mn–Mn", "distance_Å": 5.84, "neighbours": 2, "spins": "parallel", "J_meV": 0.4}]}, "ground_state": {"method": "r²SCAN", "program": "dft", "energy_above_hull_meV_per_atom": 31, "magnetic_order": "antiferromagnetic"}, "notes_on_the_results": {"notes": ["In this calculation it is an insulator, with a gap of 0.26 eV. That is judged on a k-mesh, between whose points so narrow a gap may close.", "All of one atom's couplings add up to: Mn +242 meV. In such a sum each counts as positive where it favours this order. The model fades them out between 7 and 14 Å, and each sum is of the faded ones, though the chief couplings are given whole. In the model, parallel spins lie 112 meV per spin above this order, with the structure held.", "This order isn't quite stable in the model, but cooling it in UppASD finds nothing that is lower by a thousandth of its energy.", "In a classical Monte Carlo (UppASD) it orders at 157 K, against 934 K in mean field. In two directions or three the order has next to no stiffness against a slow twist, since its couplings are weak there, or cancel. The Monte Carlo's figure then rests on what little holds the order together, and on the shape of the sample that was simulated, so it isn't given as a value. Whether and where the real crystal orders would also depend on quantum fluctuations and on the anisotropy, which is left out.", "The magnons are from linear spin-wave theory without anisotropy. The long waves' speed in the slowest direction couldn't be settled. The highest magnons lie above this calculation's gap of about 0.26 eV, though the theory assumes that they lie far below the electrons' own excitations. So their bandwidth may be far too high.", "The response is on a k-mesh of 150 points, with a smearing of 0.05 eV.", "For Cr, Mn, Fe and Ni, r²SCAN's couplings are usually too strong (judging by Alaei et al., arXiv:2504.15764). Classical spins order too low, which partly hides that in the temperature.", "The remaining notes are on the crystal's structure and ground state.", "Calculated moments can open a gap as narrow as this crystal's in one that is really a metal, as r²SCAN's do in TaSe₂, though a real gap may also be wider."]}, "run_times": {"this_property": ["r²SCAN single point (16 atoms, 72 k-points, spin-polarised, light settings): 25 s on 4 vCPUs (AMD EPYC).", "r²SCAN single point with exchange couplings (16 atoms, 150 k-points, spin-polarised): 5.9 min on 16 vCPUs (Intel Xeon).", "UppASD, classical Heisenberg Monte Carlo temperature scan with the model's ground state and spin waves (4 spins and 398 couplings per cell, supercells of some thousands of spins): 2.0 min on 2 vCPUs (AMD EPYC).", "Together these used 1.7 vCPU-hours."]}}